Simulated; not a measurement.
{"formula": "MgTa2O6", "space_group": "P4_2/mnm", "property": "point defect", "of": {"defect": "Mg on Ta's site"}, "method": {"name": "r²SCAN supercell at one k-point, searched from several starting structures in PBEsol, relaxed in VASP, given its energies by single points in our DFT code, corrected for its size, and set against HSE06's band edges", "program": "VASP 6.6.1 for the supercells' structures, with our DFT code for their energies, our DFT code for the band edges and the permittivity, and pydefect 0.10.1 for the correction", "known_error": "This sort of defect wasn't checked systematically, but donors' levels deeper than 0.1 eV were 0.4 eV from measured ones on average, and anion vacancies' 0.6 eV, and localised holes were up to 0.8 eV too deep; formation energies were 0.5 eV off for Schottky and Frenkel pairs, nearly all in halides, and a like calculation of neutral oxygen vacancies was 0.8 eV off. All those tests but the oxygen vacancies' had VASP's energies for the supercells, and not our DFT code's. The cells weren't relaxed again in our DFT code, which would usually change the energies only slightly. A capture's relaxation and emission peak are more sensitive to that."}, "notes": ["Charges from −1 to −3 were calculated, in a supercell of 90 atoms whose images lie 10.3 Å apart. There, at one mean-value k-point, away from Γ, VASP relaxed eight defect structures with PBEsol, and then, with r²SCAN, the best at each charge that the defect held. A relaxation stops, often at its first step in the second functional, once it is predicted to gain under 4 meV more in the first or 8 meV in the second, and that gain is counted. One that runs out of steps may have up to 50 meV left. The size correction (after Kumagai and Oba) uses a static permittivity of 31 to 32 by axis.", "Only the nearest neighbours are listed, so longer bonds may be left out. In such a compound of Ta, HSE06's gap may be too wide as well as too narrow, and the levels' depths err with it. The edges' error also passes into the formation energies of charged states, and of those with a shallow or localised carrier.", "The remaining notes are on the crystal's structure and ground state.", "A real form can lie above another if it is made at high pressure or temperature. DFT can also misrank two forms, as r²SCAN puts rutile above anatase, and hcp Co above bcc.", "In a wide-gap oxide of Ti, V, Nb, Ta, Mo or W, the gap in r²SCAN is typically 0 to 15% below the measured edge of absorption, by our tests."], "caution": "Some of these results are doubtful; see the notes after them.", "values": {"host_band_gap_eV": 4.4, "stable_charges": [-1, -2, -3], "further_charges_may_be_stable": true, "transition_levels": [{"charges": "-1/-2", "above_valence_band_eV": null, "below_conduction_band_eV": null}, {"charges": "-2/-3", "above_valence_band_eV": 0.97, "below_conduction_band_eV": 3.43, "kind": "hole localised at the defect"}], "formation_energy_with_fermi_level_at_valence_band_top_eV": {"-1": null, "-2": 6.39, "-3": 7.36}, "formation_energy_with_fermi_level_in_mid_gap_eV": 0.75, "growth_for_these_energies": {"favours_the_defect": "most", "chemical_potentials_from_elements_at_0_K_eV": {"Mg": -4.99, "Ta": -8.31}, "in_equilibrium_with": ["O₂ gas at 1000 K and 1 bar", "solid Mg₄Ta₂O₉ from the Materials Project"]}, "opposite_growth": {"chemical_potentials_from_elements_at_0_K_eV": {"Mg": -2.3, "Ta": -0.11}, "in_equilibrium_with": ["solid Ta₂O₅ (structure by analogy)", "solid Ta₄O₅ (structure by analogy)"], "adds_to_formation_energy_eV": 5.51}, "unpaired_electrons": {"-2": 1, "-3": 0}, "capture_of_a_carrier": {"charge_before": -2, "captures": "electron", "zero_phonon_line_eV": 3.43, "relaxation_energy_eV": 1.79, "mean_phonon_energy_meV": 53, "huang_rhys_factor": 33.7, "classical_barrier_to_nonradiative_capture_eV": 0.38, "emission_peak_if_radiative_eV": 1.64, "emission_width_at_300_K_eV": 0.83}}, "structure": {"cell": {"a": 4.724, "c": 9.191}, "sites": [["Mg", "2a", 0, 0, 0], ["Ta", "4e", 0, 0, 0.3322], ["O", "4f", 0.3106, 0.3106, 0], ["O", "8j", 0.2977, 0.2977, 0.3244]], "relaxed_in": "r²SCAN", "starting_structure": "a measured one from the Crystallography Open Database"}, "ground_state": {"method": "r²SCAN", "program": "our DFT code", "energy_above_hull_meV_per_atom": 6, "magnetic_order": "none"}, "notes_on_the_results": {"notes": ["Aligned by the mean electrostatic potential, HSE06's valence-band top lies 0.72 eV below r²SCAN's, and its conduction-band bottom 0.31 eV above r²SCAN's, whose gap is 3.37 eV with the supercell's settings. These values leave out spin–orbit coupling, which hardly changes the ground state's gap. Unless it is said below, a deep level stays put while those edges move, so its depth changes by that edge's shift.", "The formation energies and levels are from single points in our DFT code with r²SCAN, at the same k-point, on the structures that VASP relaxed: the perfect cell's and the defect's at charges of −1 and −3, and also as the trapped hole distorts it. The elements' energies are our DFT code's too, as the chemical potentials are. The structures, the spins, the orbitals that decide which states count, the band masses and the relaxation that follows a capture are VASP's. So are r²SCAN's own gap and band edges above, and the energy by which the perfect crystal traps a carrier, which therefore compares only roughly with the energies here.", "The level (−1/−2) isn't given: a further hole may well be held like the one before it, but this method can't show how deeply. At the level (−2/−3) the hole is localised on a single O (one with 2 Mg and 1 Ta neighbours). Its energy is taken from the orbital that it empties, in the distorted cell with that orbital filled, since r²SCAN would spread it out, and moves with the valence-band top from r²SCAN to HSE06. It isn't known whether the defect can turn positive.", "At a charge of −3, it has 6 O at 2.04 to 2.11 Å, where Ta had 6 O at 1.99 Å. At a charge of −2 the defect has the localised hole. 80% of its orbital is on one O. The O's bond to Ta, of 1.84 Å, lengthens by 0.28 Å, and its 2 bonds to Mg, of 2.04 Å, lengthen by 0.03 Å.", "At a charge of −2 the defect can capture an electron from the conduction-band bottom, which frees 3.43 eV. The atoms then move, by 4.6 amu^½ Å in mass-weighted distance, and give 1.79 eV to phonons, so the emission peaks at 1.64 eV. Of that relaxation, 0.46 eV is the correction for the cell's size, mostly for the ions' polarisation beyond it. The motion and its forces are only those within the cell. By the forces that set off that motion, the phonons' mean energy is 53 meV, and so the Huang–Rhys factor is 34. That makes the band 0.73 eV wide at half its height in the cold, and 0.83 eV at 300 K. The two states' parabolas cross 0.38 eV up, which is the classical barrier to capture without light. Any error in HSE06's gap passes into these energies. Stiff modes rule the phonons' mean energy, so the Huang–Rhys factor is a lower bound. The electron is taken from its band's edge, though by this method it first traps itself in this crystal, by 0.30 eV, which would lower the zero-phonon line by as much. In our tests in GaN, this method's emission peaks were 0.15 to 0.9 eV too low.", "By this method a hole also traps itself in the perfect crystal, by 0.43 eV, so no more than the rest of its depth binds it to the defect. Whether a charge more positive than −1 is stable isn't known, since that turns on an energy that this method can't give.", "These numbers aren't settled, and are only for information. With the Fermi level at the valence-band top, the formation energy came out at 6.26 eV or less at a charge of 0 and 6.29 eV or less at −1. A bound isn't a run's energy, but that of the next charge with a weakly bound carrier added.", "O₂ is taken as no richer than at 1000 K and 1 bar, and all else is at 0 K. With the Fermi level less than 1.95 eV below the conduction-band bottom its energy is below zero, so it would form until it had pushed the Fermi level back.", "The remaining notes are on the crystal's structure and ground state.", "The crystal lies 6 meV per atom above another structure of this formula, one built by analogy with a form of CdTa₂O₆, in space group Pbcn."]}, "run_times": {"this_property": ["Our DFT code, r²SCAN single point, 5 runs: from 5 s (18 atoms, 75 k-points) to 38 s (90 atoms, 1 k-point) on 4 vCPUs (Intel Xeon), summing to 2.2 min.", "Our DFT code, HSE06 single point with band energies (18 atoms, 32 k-points, bands at 1 k-point): 23 s on 16 vCPUs (AMD EPYC).", "Our DFT code, r²SCAN single point with band energies, 2 runs (18 atoms, 108 k-points): 9 s (bands at 15 k-points) and 11 s (bands at 4 k-points) on 4 vCPUs.", "Our DFT code, r²SCAN DFPT Γ-point phonons, permittivity and Born charges with their ground state (18 atoms, 75 k-points, further k-points of its own for the field's response): 22 s on 16 vCPUs (AMD EPYC).", "pydefect, finite-size charge corrections, 19 runs: 2 to 4 s each on 4 vCPUs, summing to 52 s.", "Its runs, timed or not, include those on the perfect crystal, and any on an element, but not those behind its hull of competing phases."]}}